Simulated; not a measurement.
{"material": "NiSn with Cu on 5 of 10 Ni sites and Sb on 5 of 10 Sn sites", "family": "alloyed compounds of solder joints and wire bonds", "design": {"compound": "NiSn", "pad_additive": "Cu", "pad_percent": 50, "solder_additive": "Sb", "solder_percent": 50}, "formula": "NiCuSnSb", "started_from": "a structure of the plain compound from a list of calculated crystals, which a learned potential may have relaxed", "space_group_of_that_start": "P6_3/mmc", "method": "r²SCAN, at 0 K, with the cell and atoms relaxed and without spin–orbit coupling", "check_against_measurements": {"summary": "For plain compounds the change of volume passed its check against diffraction, where differences between two missed by 1.6 percentage points (root mean square, 106 crystals), or 2.1 for those of Fe and Co (19). So did an additive's effect on it in alloys without Fe or Co, missing by 0.8 in 10 series. The heat was compared with calorimetry on 52 crystals, and on 11 additions, whose effects it missed by 3.7 kJ for each mole of atoms, against a bar of 2.5, and the energy above rivals is unchecked.", "properties": {"change of volume": {"bar": "missed, with an error in an additive's effect of 1.01 percentage points in alloys with Fe or Co, the only ones that missed, against a bar of 1 and 1.7 for predicting no change", "least_change_taken_as_resolved": "2.2 percentage points"}, "heat of reaction": {"bar": "missed, with an error in a change of 11 kJ for each mole of atoms, against a bar of 8 and 27 for predicting no change", "least_change_taken_as_resolved": "11.1 kJ/mol of atoms"}}}, "warnings": "The compound is in the lowest of the ordered structures that were tried, which isn't always the one that is known, and it may form only when hot or under pressure. Most measured compounds of Cu, Ni, Fe and Co give out more heat than is calculated, so a positive heat needn't mean that one doesn't form. The rivals are the elements and a list of binary compounds, calculated in the same way, with no solid solutions or ternary compounds. Phonons aren't tested.", "volume_change_on_forming_from_the_solid_elements_percent": -11.65, "heat_of_formation_kJ_per_mole_of_atoms": -15.91, "energy_above_its_rivals_kJ_per_mole_of_atoms": -1.03, "rivals_lowest_mixture_by_shares_of_the_atoms": {"Cu": 0.125, "CuSn": 0.25, "NiSb2": 0.375, "NiSn": 0.25}, "largest_move_of_an_atom_on_relaxing_angstrom": 0.11, "largest_strain_of_the_cells_shape_percent": 0.5, "passes_the_test_of_stability": true, "test_of_stability": "On relaxing, no atom moves by over 0.6 Å and the cell's shape strains by at most 12%. The crystal also lies at most 5 kJ for each mole of atoms above its rivals, or, if the compound without additives already lies above its own rivals, at most 5 kJ more than that.", "volume_cubic_angstrom_per_atom": 17.918, "density_g_per_cm3": 8.403, "structure_before_relaxing": {"cell_angstrom": [[4.0309, 0.0, 0.0], [-2.0155, 3.4909, 0.0], [0.0, 0.0, 5.1074]], "symbols": ["Cu", "Ni", "Sb", "Sn"], "fractional_positions": [[0.0, 0.0, -0.0], [0.0, 0.0, 0.5], [0.66667, 0.33333, 0.75], [0.33333, 0.66667, 0.25]]}, "structure_after_relaxing": {"cell_angstrom": [[4.0381, -0.0, 0.0], [-2.019, 3.4971, 0.0], [0.0, 0.0, 5.0755]], "symbols": ["Cu", "Ni", "Sb", "Sn"], "fractional_positions": [[0.0, 0.0, -9e-05], [0.0, 0.0, 0.50216], [0.66667, 0.33333, 0.72745], [0.33333, 0.66667, 0.27048]]}, "additives_sites": "One ordered arrangement, the lowest that the learned potential PET-MAD found on relaxing candidates. It also gave the starting volume.", "run_times": ["search of arrangements with the learned potential PET-MAD (20 atoms): 82 s on 16 vCPUs (Intel Xeon).", "r²SCAN relaxation of the cell, 2 runs (4 atoms): 115 to 163 s each on 4 vCPUs (AMD EPYC).", "r²SCAN bands in the DFT code (4 atoms): 26 s on 16 vCPUs (Intel Xeon)."]}